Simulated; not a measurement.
{"material": "amorphous Sb₃₆As₁₄Se₅₀", "nominal_atomic_percent": {"As": 14.0, "Sb": 36.0, "Se": 50.0}, "how_its_cells_were_made": "A learned potential (a NEP) cooled 6 melts of about 100 atoms (starting temperature 1200 K) at 0.7 K/ps, under 0.3 GPa, and another, PET-MAD, annealed them. VASP, in r²SCAN+rVV10 without spin, then relaxed each glass's atoms and volume at 0 K. The melts were cooled under a load, which was chosen to bring six trial glasses near their measured densities. So fast a quench leaves more disorder than a real glass has, and the composition may really crystallise or unmix.", "cell": "Number 1 of 6. One cell's values scatter about the glass's.", "atoms_in_the_cell": {"As": 14, "Sb": 36, "Se": 50}, "structure": {"method": "A learned potential's quench, last relaxed in r²SCAN+rVV10 by our DFT code.", "cubic_cell_side_angstrom": 14.439, "positions_angstrom": {"As": [[3.96, 13.86, 7.34], [4.92, 6.06, 12.79], [12.93, 8.25, 7.95], [7.61, 9.74, 8.36], [14.38, 10.25, 8.09], [10.0, 4.08, 2.1], [5.1, 12.9, 9.35], [10.49, 6.44, 1.84], [13.93, 11.17, 10.36], [10.34, 10.78, 7.96], [4.07, 9.72, 7.65], [1.2, 9.71, 11.32], [2.33, 8.02, 7.84], [5.62, 8.38, 9.01]], "Sb": [[7.26, 10.97, 0.65], [4.63, 2.09, 2.42], [3.55, 11.14, 4.3], [8.5, 14.05, 12.77], [9.46, 6.82, 5.73], [12.62, 6.63, 0.21], [7.11, 4.58, 10.96], [4.57, 7.78, 1.73], [7.61, 3.89, 3.8], [3.68, 2.03, 10.73], [3.91, 5.91, 6.9], [10.68, 5.47, 11.06], [1.02, 10.24, 14.01], [4.33, 13.35, 0.85], [1.62, 4.79, 3.6], [11.68, 10.25, 1.12], [8.77, 7.33, 0.03], [11.23, 9.05, 9.82], [10.01, 2.82, 14.09], [12.6, 1.72, 7.82], [0.8, 13.52, 9.83], [14.42, 6.6, 9.45], [1.38, 1.83, 6.26], [0.33, 2.27, 0.25], [8.56, 13.08, 6.34], [12.54, 1.73, 11.52], [0.48, 12.77, 1.94], [2.97, 6.45, 10.99], [3.01, 4.88, 14.34], [9.69, 13.85, 2.08], [1.48, 7.96, 5.25], [7.13, 2.44, 7.12], [12.26, 9.72, 4.85], [11.85, 3.63, 4.01], [12.53, 11.79, 6.87], [9.85, 12.36, 10.02]], "Se": [[0.3, 0.78, 12.43], [12.65, 4.72, 9.58], [2.16, 7.08, 1.01], [9.97, 0.97, 3.97], [9.7, 9.35, 4.81], [6.32, 6.78, 7.36], [10.91, 8.15, 13.19], [13.47, 0.86, 5.55], [11.11, 0.23, 13.22], [7.44, 12.54, 2.72], [1.08, 10.41, 4.58], [1.66, 13.15, 7.36], [3.86, 1.31, 14.42], [9.37, 3.38, 10.24], [7.72, 6.49, 3.78], [11.82, 6.14, 4.83], [13.53, 8.56, 1.78], [6.8, 0.39, 5.56], [8.03, 1.02, 0.54], [1.44, 4.73, 12.21], [0.53, 2.32, 8.72], [4.04, 10.37, 1.83], [13.53, 0.52, 1.78], [13.82, 4.49, 2.25], [1.99, 12.83, 14.05], [12.7, 3.56, 13.55], [8.13, 4.96, 13.47], [3.7, 10.95, 9.71], [2.1, 2.29, 3.13], [5.47, 3.6, 5.51], [8.84, 14.32, 8.61], [5.84, 12.37, 13.37], [0.68, 4.39, 5.97], [13.2, 11.54, 13.82], [12.07, 11.82, 3.22], [9.23, 3.7, 6.0], [9.48, 7.13, 9.43], [5.3, 4.47, 1.9], [6.19, 2.24, 11.5], [3.96, 7.9, 4.6], [5.09, 8.31, 13.5], [3.98, 4.75, 9.35], [3.77, 13.88, 11.15], [12.63, 13.98, 9.33], [4.05, 1.7, 8.12], [6.57, 11.42, 6.92], [2.52, 13.48, 3.55], [9.35, 11.76, 13.72], [7.78, 10.8, 10.51], [14.03, 7.93, 11.72]]}}, "density": {"method": "The volume that VASP's r²SCAN+rVV10 gave after the learned potential's quench.", "known_error": "It was about 4% under the measured density in 32 chalcogenide glasses and films.", "g_per_cm3": 5.17}, "thermal_conductivity": {"method": "Calculated by the harmonic theory of Allen and Feldman, in r²SCAN+rVV10 without spin, by our plane-wave PAW DFT code. That relaxed the cell's atoms again at its volume, to 0.003 eV/Å, and found its force constants by perturbation theory, at 300 eV and Γ. They were interpolated to 4×4×4 wavevectors, with the long-ranged forces of the Born charges. A mode's diffusivity sums its couplings to the others by the heat flux, and we gave that sum's delta function a Gaussian's standard deviation of 0.34 meV, which is four spacings of the lower half of the modes. The modes have Bose–Einstein statistics, and the structure is frozen at every temperature. Anharmonicity, the long free paths of sound waves, any electrons' heat and a film's interfaces are left out.", "known_error": "It usually reads low, and it failed its check on changes. For about 35 chalcogenide glasses and films at room temperature, it gave a median of about 0.75 of the measured value, and 0.6 to 1.15 for eight in ten. Most bulk selenides read about 0.7, as did Ge₂Sb₂Te₅, the best-measured film, while one laboratory's films and two Te-rich glasses mostly read high. It followed the changes among bulk Ge–Ga–Se glasses, but among like tellurides it did worse than assuming none. Other temperatures are unchecked, and many such glasses soften or crystallise below 600 K.", "at_300_k_w_per_m_k": 0.162, "along_x_y_and_z_at_300_k_w_per_m_k": [0.16, 0.179, 0.147], "by_temperature_w_per_m_k": {"100 K": 0.146, "150 K": 0.155, "200 K": 0.159, "250 K": 0.161, "300 K": 0.162, "400 K": 0.163, "500 K": 0.164, "600 K": 0.164}}, "dielectric_response": {"method": "Perturbation theory in r²SCAN+rVV10 by our DFT code, on one shifted k-point, with the ions' part from the harmonic modes at Γ. One soft mode can dominate that part in a cell.", "known_error": "These weren't checked against measurements, and defect levels in a quenched cell's gap can inflate them. In 99 chalcogenide cells the electronic constant was a median 6% above that of a method in VASP, and the static one 9%. In this cell, the program warned that the k-points may be too few for this response.", "electronic_dielectric_constant": 11.8, "static_dielectric_constant": 28.3, "mean_born_charges_e": {"As": 0.09, "Sb": 2.89, "Se": -2.1}}, "run_times": ["r²SCAN+rVV10 relaxation, perturbation theory with a field and Allen–Feldman sums in our DFT code (100 atoms): 1,142 s on 16 vCPUs (AMD EPYC)."]}